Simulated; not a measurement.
{"kind": "a ferroelectric domain wall in a random alloy", "material": "Hf₀.₉₆₄Y₀.₀₁₈Nb₀.₀₁₈O₂", "phase": "the polar orthorhombic phase (Pca2₁), with its long axis a, its polar and spacer layers of oxygen stacked along b, and its polar axis c. Its non-polar parent is taken as the cubic fluorite", "condition": "on its own relaxed lattice", "wall": "180° wall on (010), with the tetragonal pattern reversed and the polar layers in register, which is locally Pbca", "domains": "B is A under the operation (a,b,−c) about a cation's site of the cubic fluorite. The tetragonal pattern is the oxygen columns' alternating shift along a.", "route": "As the wall moves, the threefold oxygens pass through the cations' plane, into the next tetrahedron along c. A layer that is half switched shears towards the monoclinic phase, and isn't counted as a form of this wall.", "method": "Plane-wave PAW DFT at 0 K, with no applied field and no zero-point energy, in the DFT code, whose builds are named with the runs below. The main method is r²SCAN+rVV10, on whose forces the structures were relaxed. The periodic cell has 168 sites and two walls, and is 35 Å long. It holds one random arrangement (number 1), with the guests spread evenly over the planes, and its lattice is the single domain's, relaxed in the host's shape. The wall's energy is the mean of four walls, from two cells in which the domains have changed places, so that the alloy's local preference for either domain cancels. One wall was then put at four places, 5.0 Å apart, which climbing elastic bands join. The learned potential PET-MAD proposed starts and steps. It relaxed 6 shaken copies of each single domain, 11 of each place of the wall and several starting paths for each band, and DFT tried the lowest. A copy of a single domain in which a row had reversed wasn't counted, though in a rich alloy one can be lower. The values in r²SCAN, PBEsol, LDA and HSE06 are single points on the main method's structures, stretched as each one's lattice of the pure host is, which tend to agree better than separate relaxations would. In a rich alloy the pure host's stretch leaves the other methods under stress. The DFT code's energies are on a shifted 2×2×1 k-mesh, at a cutoff of 540 eV (510 in HSE06). Its search for lower electronic states was on for each of those points, which were closed shells, without spin.", "numerical_checks": "One arrangement in a small cell is only a sample. Along one series of AlScN the wall's energy strayed from a smooth trend by up to about 20%. Barriers hold only for the cell that is named, since in AlN eight lone defects' effects on one changed by 100% of their mean size, on average, in a cell of twice the area.", "series": ["The 180° wall on (010), with the tetragonal pattern reversed and the polar layers in register, which is locally Pbca, moving so that the threefold oxygens pass through the cations' plane, into the next tetrahedron along c, in HfO₂ alloyed with Y and Nb in the ratio 1:1, in arrangement 1, changing the share of its Hf that is replaced", "The 180° wall on (010), with the tetragonal pattern reversed and the polar layers in register, which is locally Pbca, moving so that the threefold oxygens pass through the cations' plane, into the next tetrahedron along c, in HfO₂ with about 4% of its Hf replaced, in arrangement 1, changing the guests"], "lab_check": "No measured wall energy, barrier or binding energy was found for HfO₂ or ZrO₂, so these values are unchecked. Of the first twelve 180° walls calculated in Hf₀.₅Zr₀.₅O₂, the main method's lowest is the one that is locally Pbca, which is the one that has been imaged (PMC8814215). That is a weak test, since earlier calculations agree. A preprint's line scans find more La at two of HfO₂'s walls than in the domains (arXiv:2603.15041), and our mark, set beforehand, was that La paired with a vacancy binds by over 0.05 eV at more than half of the walls. It does so at four of the six that were calculated, one of them by only 0.07 eV, and the other two give no binding, since the vacancy hops. That too is weak, as it tests only a sign, and our rule for telling a hop was settled after those runs.", "doubts": ["Some of these results are doubtful; see the notes after them."], "wall_energy_mJ_per_m2": {"r²SCAN+rVV10": -32, "r²SCAN": -20, "PBEsol": -25, "LDA": -33, "HSE06": -12}, "mean_barrier_of_the_three_steps_in_both_directions_mJ_per_m2": {"r²SCAN+rVV10": 275, "r²SCAN": 283, "PBEsol": 271, "LDA": 287, "HSE06": 306}, "agreement": "The methods agree on the sign of the wall's energy, and span 64% of the largest value. The methods agree on the sign of the mean barrier to one step of the wall, and span 11% of the largest value.", "frame": "The wall lies in the xy plane, with the domain A above it and B below, and a step moves it upwards, so that B grows. From the non-polar parent, A's cations are shifted against its anions towards +x, and B's towards −x, and at a 90° wall both towards +z as well. A row is a line of atoms along x.", "steps": [{"band": 1, "cations_beside_the_oxygens_that_move": {"Hf": 8}, "barrier_upwards_and_downwards_eV": {"r²SCAN+rVV10": [1.015, 0.966], "r²SCAN": [1.057, 0.992], "PBEsol": [0.994, 0.945], "LDA": [1.019, 0.986], "HSE06": [1.14, 1.062]}}, {"band": 2, "cations_beside_the_oxygens_that_move": {"Hf": 7, "Nb": 1}, "barrier_upwards_and_downwards_eV": {"r²SCAN+rVV10": [0.842, 0.851], "r²SCAN": [0.867, 0.866], "PBEsol": [0.833, 0.843], "LDA": [0.881, 0.901], "HSE06": [0.949, 0.94]}}, {"band": 3, "cations_beside_the_oxygens_that_move": {"Hf": 8}, "barrier_upwards_and_downwards_eV": {"r²SCAN+rVV10": [0.873, 0.904], "r²SCAN": [0.902, 0.945], "PBEsol": [0.854, 0.882], "LDA": [0.89, 0.906], "HSE06": [0.971, 1.024]}}], "in_r²SCAN+rVV10": {"lattice_Å": {"a": 5.234, "b": 5.023, "c": 5.048}, "shift_between_the_domains_as_a_share_of_the_pure_host's": 1.006, "wall's_area_in_the_cell_Å2": 52.8, "pure_host's_wall_energy_mJ_per_m2": -39, "bonds_and_charges": {"about": "An ion's neighbours are the counter-ions within 1.27 times the mean of its three shortest bonds.", "in_a_single_domain": {"O": {"least_and_most_Bader_charge": [-1.38, -1.24]}, "Hf": {"ions_by_number_of_neighbours": {"7": 54}, "shortest_mean_longest_bond_Å": [1.983, 2.145, 2.316], "least_and_most_Bader_charge": [2.72, 2.74]}, "Y": {"ions_by_number_of_neighbours": {"7": 1}, "shortest_mean_longest_bond_Å": [2.148, 2.272, 2.352], "least_and_most_Bader_charge": [2.25, 2.25]}, "Nb": {"ions_by_number_of_neighbours": {"7": 1}, "shortest_mean_longest_bond_Å": [1.884, 2.074, 2.229], "least_and_most_Bader_charge": [2.88, 2.88]}}, "within_2.9_Å_of_the_walls": {"O": {"least_and_most_Bader_charge": [-1.37, -1.25]}, "Hf": {"ions_by_number_of_neighbours": {"7": 16}, "shortest_mean_longest_bond_Å": [1.978, 2.144, 2.291], "least_and_most_Bader_charge": [2.72, 2.74]}}}, "about_the_shift_between_the_domains": "It's the oxygens' travel on this route, which grows as the polar distortion weakens."}, "gap_on_the_k-mesh,_which_misses_Γ,_in_a_single_domain_and_with_the_walls_eV": {"r²SCAN+rVV10": [3.02, 2.98], "HSE06": [4.0, 3.95]}, "structure_in_r²SCAN+rVV10": {"about": "The atoms within 2.9 Å of the plane where the domains were joined, in Å.", "cell": [[5.048, 5.234, 0.0], [-5.048, 5.234, 0.0], [0.097, -0.017, 35.095]], "atoms": ["O -0.596 1.966 -2.061", "O -3.138 5.897 -2.064", "O -0.647 4.560 -2.851", "O 1.867 3.317 -2.825", "O -0.625 7.191 -2.057", "O -3.146 0.667 -2.071", "O -5.688 4.557 -2.825", "O -3.162 3.302 -2.819", "Hf 0.038 0.184 -1.165", "Hf 2.550 2.443 -1.172", "Hf 0.032 5.411 -1.177", "Hf -2.470 2.440 -1.178", "O 1.303 1.383 0.272", "O -1.219 6.478 0.292", "O 1.265 3.878 -0.177", "O 3.781 3.974 -0.127", "O 1.311 6.614 0.261", "O -1.219 1.249 0.266", "O -3.775 3.872 -0.182", "O -1.255 3.983 -0.184", "Hf -0.005 2.803 1.145", "Hf -2.542 5.056 1.138", "Hf 0.012 8.015 1.135", "Hf 2.503 5.093 1.143", "O 0.638 4.576 2.142", "O 3.118 3.258 2.253", "O 0.628 7.177 2.892", "O -1.870 0.678 2.886", "O -4.418 4.556 2.147", "O -1.859 3.319 2.174"]}, "notes_on_the_results": {"doubts": ["The three steps happen to pass no Y."]}, "run_times": ["r²SCAN+rVV10 relaxation of the unit cell, with starts or steps proposed by the learned potential PET-MAD, and its Berry phases (12 atoms): 73 s on 8 vCPUs (AMD EPYC).", "r²SCAN+rVV10 relaxations and elastic bands of a clean wall in the DFT code, with starts or steps proposed by the learned potential PET-MAD (84 atoms): 2,595 s on 8 vCPUs (AMD EPYC).", "r²SCAN+rVV10 single points, with a search for lower electronic states (84 atoms): 558 s on 8 vCPUs (AMD EPYC).", "r²SCAN+rVV10 relaxations of the alloy's two single domains, in the DFT code, with starts or steps proposed by the learned potential PET-MAD (168 atoms): 772 s on 16 vCPUs (Intel Xeon).", "r²SCAN+rVV10 relaxations of the alloy with the wall at one place, in the DFT code, with starts or steps proposed by the learned potential PET-MAD, 5 runs (168 atoms): 164 to 354 s each on 16 vCPUs (AMD EPYC, Intel Xeon).", "r²SCAN+rVV10 elastic bands of one step of the wall, in the DFT code, with starts or steps proposed by the learned potential PET-MAD, 3 runs (168 atoms): 971 to 3,831 s each on 16 vCPUs (AMD EPYC, Intel Xeon).", "r²SCAN+rVV10 single points, with a search for lower electronic states (168 atoms): 2,986 s on 16 vCPUs (Intel Xeon).", "r²SCAN relaxation of the unit cell, with starts or steps proposed by the learned potential PET-MAD, and its Berry phases (12 atoms): 61 s on 8 vCPUs (AMD EPYC).", "r²SCAN single points, with a search for lower electronic states (168 atoms): 5,224 s on 16 vCPUs (Intel Xeon).", "PBEsol relaxation of the unit cell, with starts or steps proposed by the learned potential PET-MAD, and its Berry phases (12 atoms): 63 s on 8 vCPUs (AMD EPYC).", "PBEsol single points, with a search for lower electronic states (168 atoms): 337 s on 16 vCPUs (AMD EPYC).", "LDA relaxation of the unit cell, with starts or steps proposed by the learned potential PET-MAD, and its Berry phases (12 atoms): 55 s on 8 vCPUs (AMD EPYC).", "LDA single points, with a search for lower electronic states (168 atoms): 615 s on 16 vCPUs (Intel Xeon).", "HSE06 relaxation of the unit cell, with starts or steps proposed by the learned potential PET-MAD (12 atoms): 63 s on 8 vCPUs (AMD EPYC).", "HSE06 single points, with a search for lower electronic states (168 atoms): 15,440 s on 16 vCPUs (Intel Xeon)."]}